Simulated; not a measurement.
{"formula": "Cs2CeAsS3Cl2", "space_group": "Pnma", "property": "relaxed structure and formation energy", "method": {"name": "r²SCAN+rVV10", "program": "dft"}, "notes": ["A learned potential took the relaxation's first steps, and DFT finished it. No distortion of lower symmetry was looked for, except any that an order of spins or orbitals brings, so the crystal may be unstable against one.", "The hull is built from a list of measured and predicted phases of these elements, in the same method. Most of those were relaxed by a learned potential and then loosely by DFT, which in a few left the potential's cell as it was.", "A label such as Cs1 counts that element's sites, in the structure's order.", "Our list of phases has no other structure of this formula, so none was compared.", "r²SCAN leaves the 4f electron of trivalent Ce at the Fermi level, which can make an insulator a metal. A partly filled 4f shell has several states in r²SCAN, and a calculation can end in one that is up to 0.1 eV per atom above the lowest.", "r²SCAN+rVV10 can choose the wrong magnetic order, or give one to a crystal that really has none.", "The moment on Ce is the spin alone, without the orbital moment, which opposes the spin and is usually larger."], "caution": "Some of these results are doubtful; see the notes after them.", "values": {"formation_energy_eV_per_atom": -1.765, "energy_above_hull_meV_per_atom": 9, "cohesive_energy_eV_per_atom": 4.08, "band_gap_eV": 0.92, "gap_is_direct": true, "least_direct_gap_eV": 0.92, "density_g_per_cm3": 3.96, "volume_Å3_per_atom": 30.21, "magnetic_order": "ferromagnetic", "kind_of_order_is_decided_in_this_method": false, "net_moment_μB_per_formula_unit": 1.0, "dimensions_of_bonding": 3, "is_polar": false, "nearest_neighbours_Å": {"As–S": 2.24, "Ce–Cl": 2.87, "Cs–S": 3.38}, "neighbours": {"Cs1": "5 S (1 at 3.42, 2 at 3.61 and 2 at 3.74 Å) and 4 Cl (2 at 3.48, 1 at 3.60 and 1 at 3.72 Å)", "Cs2": "3 S (1 at 3.38 and 2 at 3.48 Å), 4 Cl (2 at 3.45 and 2 at 3.66 Å) and 1 As at 3.70 Å [2 more As at 4.11 Å]", "Ce": "2 Cl at 2.87 Å and 7 S at 2.97 to 3.35 Å", "As": "3 S at 2.24 Å and 1 Cs at 3.70 Å", "S1": "1 As at 2.24 Å, 3 Ce (1 at 3.07 and 2 at 3.35 Å) and 2 Cs at 3.38 and 3.42 Å", "S2": "1 As at 2.24 Å, 2 Ce at 2.97 and 3.01 Å and 3 Cs (1 at 3.48, 1 at 3.61 and 1 at 3.74 Å)", "Cl1 and Cl2": "1 Ce at 2.87 Å and 4 Cs at 3.45 to 3.72 Å"}, "shortest_distances_of_other_pairs_Å": {"Ce–As": 3.52}, "lowest_mixture_of_other_formulas": [{"formula": "CsCl", "space_group": "Pm-3m", "share_of_atoms": 0.381, "formation_energy_eV_per_atom": -2.341, "structure_is_from": "the Materials Project"}, {"formula": "Ce3S5", "space_group": "Pnma", "share_of_atoms": 0.279, "formation_energy_eV_per_atom": -2.321, "structure_is_by_analogy": true}, {"formula": "Cs2As8S13", "space_group": "Pbcn", "share_of_atoms": 0.219, "formation_energy_eV_per_atom": -0.416, "structure_is_from": "the Materials Project"}, {"formula": "As4S4", "space_group": "P2_1/c", "share_of_atoms": 0.07, "formation_energy_eV_per_atom": -0.163, "structure_is_from": "the Materials Project"}, {"formula": "Cs2CeCl5", "space_group": "Pnma", "share_of_atoms": 0.051, "formation_energy_eV_per_atom": -2.596, "structure_is_by_analogy": true}], "energy_above_that_mixture_meV_per_atom": 9}, "structure": {"cell": {"a": 17.655, "b": 6.579, "c": 9.362}, "sites": [["Cs", "4c", 0.0712, 0.25, 0.0415], ["Cs", "4c", 0.2797, 0.25, 0.3388], ["Ce", "4c", 0.4401, 0.25, 0.934], ["As", "4c", 0.1368, 0.25, 0.6282], ["S", "4c", 0.0914, 0.25, 0.4044], ["S", "8d", 0.062, 0.5049, 0.7007], ["Cl", "4c", 0.2787, 0.25, 0.9707], ["Cl", "4c", 0.3918, 0.25, 0.6411]], "relaxed_in": "r²SCAN+rVV10", "before_relaxation": {"source": "a calculated one from the Materials Project", "space_group": "Pnma", "cell": {"a": 17.983, "b": 6.701, "c": 9.55}, "sites": [["Cs", "4c", 0.0725, 0.25, 0.0406], ["Cs", "4c", 0.2808, 0.25, 0.338], ["Ce", "4c", 0.4429, 0.25, 0.9336], ["As", "4c", 0.1347, 0.25, 0.6223], ["S", "4c", 0.0903, 0.25, 0.4014], ["S", "8d", 0.0606, 0.5038, 0.6942], ["Cl", "4c", 0.283, 0.25, 0.9708], ["Cl", "4c", 0.3944, 0.25, 0.6444]]}}, "notes_on_the_results": {"notes": ["Through its 7 S and 2 Cl, Ce shares faces with 2 Ce and 1 As, edges with 2 As, and corners with 2 Ce. Through its 3 S, As shares a face with 1 Ce, and edges with 2 Ce. That count leaves out Cs.", "The formation energy is relative to bcc Cs, fcc Ce, grey As, orthorhombic S₈ and Cl₂ molecules.", "The relaxed crystal is itself among the listed phases, one from the Materials Project, and the Materials Project or the COD lists a sample in its space group.", "The magnetic order is undecided, since the runs disagree on how the lowest states rank.", "The magnetic order is in doubt, since the runs that ranked the orders may have filled the orbitals differently.", "The band gap is direct, at Γ. Both edges of the gap belong to the majority spin. The conduction bands are as low at the zone-boundary point k = (0, 0, 0.5), to within 0.01 eV. Here k is in the reciprocal axes of the conventional cell.", "Beside the open 4f shell of trivalent Ce, the gap in r²SCAN+rVV10 usually opens at the 4f levels, and one of this size was typically a third of HSE06's in our tests."], "on_the_method": {"known_error": "On compounds with a large volume per atom in our tests, it missed measured formation enthalpies by 0.06 eV per atom and volumes by 1.7% on average. Its competing phases and elements may have used any of our builds. Put on one zero, their energies agreed within 0.13 meV per atom in nine of ten, but about one magnetic run in fifty ended in another state."}}, "run_times": {"relaxation_and_ground_state": ["The learned potential PET-MAD, first guess at the structure, which DFT may not use (36 atoms): 17 s on 4 vCPUs (AMD EPYC).", "r²SCAN+rVV10 single point, 13 runs (spin-polarised): from 53 s (36 atoms, 12 k-points, light settings) to 49 min (72 atoms, 20 k-points) on 16 vCPUs (AMD EPYC), summing to 2.0 h.", "r²SCAN+rVV10 single point, 2 runs (72 atoms, 20 k-points, spin-polarised): 30 to 64 min each on 32 vCPUs (AMD EPYC).", "r²SCAN+rVV10 relaxation (36 atoms, 24 k-points, spin-polarised, 8 steps): 13 min on 16 vCPUs (AMD EPYC).", "r²SCAN+rVV10 relaxation, 5 runs (spin-polarised): from 12 min (36 atoms, 40 k-points, 2 steps) to 3.4 h (72 atoms, 20 k-points, 5 steps) on 32 vCPUs (AMD EPYC), summing to 9.7 h.", "r²SCAN+rVV10 single point (36 atoms, 12 k-points, light settings): 8 s on 16 vCPUs (AMD EPYC).", "r²SCAN+rVV10 relaxation, with its SCF unconverged, 4 runs (spin-polarised): from 11 min (36 atoms, 40 k-points) to 59 min (72 atoms, 20 k-points) on 16 vCPUs (AMD EPYC), summing to 2.0 h.", "r²SCAN+rVV10 single point with band energies, 4 runs (36 atoms, 40 k-points, spin-polarised): from 17 min (bands at 17 k-points) to 27 min (bands at 42 k-points) on 16 vCPUs (AMD EPYC), summing to 89 min.", "Together these used 452 vCPU-hours."]}}